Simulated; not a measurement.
{"formula": "Ba2Ag2SeSF2", "space_group": "P4mm", "property": "elastic stiffness", "method": {"name": "r²SCAN, from the stresses under strains of about 1% with the atoms relaxed, at 0 K", "program": "dft", "known_error": "In our tests of r²SCAN on semiconductors and insulators without moments, the bulk modulus was typically 6% from the measured one (167 crystals), and the shear modulus 4%, mostly too high (57)."}, "notes": ["The constants are the independent ones, in Voigt's notation, with x along a and y in the plane of a and b.", "The first three moduli are a polycrystal's, as Hill's means of Reuss's and Voigt's bounds, and they give the sound speeds and the Debye temperature. The hydrostatic bulk modulus is a single crystal's, in the limit of zero pressure. The minimum conductivity is Cahill's estimate of what vibrations alone would carry in the same solid fully disordered, at high temperature, and isn't the crystal's.", "An elastically stable crystal can still have unstable vibrations.", "The remaining notes are on the crystal's structure and ground state.", "r²SCAN puts Cu's and Ag's filled d levels too high, so such a compound's gap is typically 0.6 to 1.1 eV too narrow, and can close."], "structure": {"cell": {"a": 4.297, "c": 9.445}, "sites": [["Ag", "2c", 0.5, 0, 0], ["Ba", "1a", 0, 0, 0.3258], ["Ba", "1b", 0.5, 0.5, 0.6508], ["Se", "1a", 0, 0, 0.8144], ["S", "1b", 0.5, 0.5, 0.1718], ["F", "2c", 0.5, 0, 0.4889]], "relaxed_in": "r²SCAN", "starting_structure": "a calculated one from the Open Quantum Materials Database"}, "values": {"bulk_modulus_GPa": 55.4, "shear_modulus_GPa": 25.5, "young_modulus_GPa": 66.3, "poisson_ratio": 0.3, "elastically_stable": true, "elastic_constants_GPa": {"C11": 101, "C12": 30.2, "C13": 43.2, "C33": 67.6, "C44": 31.1, "C66": 20.4}, "density_g_per_cm3": 6.09, "hydrostatic_bulk_modulus_GPa": 54.9, "bulk_modulus_bounds_GPa": [54.9, 56.0], "shear_modulus_bounds_GPa": [24.2, 26.8], "universal_anisotropy_index": 0.55, "bulk_over_shear_modulus": 2.17, "young_moduli_along_x_y_z_GPa": [73.7, 73.7, 39.2], "linear_compressibilities_along_x_y_z_per_TPa": [4.73, 4.73, 8.75], "longitudinal_sound_speed_km_per_s": 3.83, "transverse_sound_speed_km_per_s": 2.05, "mean_sound_speed_km_per_s": 2.29, "debye_temperature_K": 244, "minimum_lattice_thermal_conductivity_W_per_m_K": 0.57}, "ground_state": {"method": "r²SCAN", "program": "dft", "energy_above_hull_meV_per_atom": 2, "magnetic_order": "none"}, "run_times": {"this_property": ["r²SCAN relaxation in a fixed cell for the elastic constants (8 atoms, 100 k-points, 4 steps): 14 s on 16 vCPUs (AMD EPYC).", "r²SCAN relaxation in a fixed cell for the elastic constants, 3 runs (8 atoms, 100 k-points): from 31 s (3 steps) to 44 s (4 steps) on 4 vCPUs (AMD EPYC), summing to 1.8 min.", "Together these used 11 vCPU-minutes."]}}